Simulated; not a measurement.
{"formula": "SrSi7N10", "space_group": "Pc", "property": "lattice thermal conductivity", "of": {"temperature_K": 300}, "method": {"name": "the phonons' Boltzmann equation with three-phonon, four-phonon and isotope scattering, and wave-like tunnelling between branches, on forces from r²SCAN", "program": "The DFT code, phono3py 4.13 and FourPhonon 1.3, with our own scripts for the force constants", "known_error": "In our test of r²SCAN near 300 K on 44 crystals that are bonded in three dimensions, it lay typically 13% above single crystals' measured values and 50% above polycrystals', and one in ten was off by a factor of 2."}, "notes": ["The crystal is taken as perfectly ordered, and any mixing of its elements on one kind of site, as in a solid solution, would usually lower the conductivity, and greatly if their masses differ widely.", "The conductivity is a mean over directions, for the perfect lattice as it is at 0 K, whether or not that survives to this temperature.", "The force constants were fitted to the forces in 142 randomly displaced supercells, with Born charges found by perturbation theory with r²SCAN.", "The strongest bonds set the cubic forces' share, which says little of a loosely held atom.", "The carriers' medians are weighted by the heat that each mode carries, and that of the free path needn't be the product of the other two. These medians follow whichever modes still carry the heat, so more scattering can raise them.", "Branches are counted from the lowest at each wavevector.", "The phonons' mesh has 125 wavevectors, and a listed mode's share of the heat is that of all its equivalent wavevectors together. The modes nearest Γ also stand for the longer waves that the mesh misses, so their shares, and those of the lowest frequencies, depend on the mesh.", "Tunnelling between branches is in the conductivity, and is left out of the shares of the heat and of the medians.", "Wavevectors q are in the reciprocal axes of the conventional cell.", "The remaining notes are on the crystal's structure and ground state.", "The gap in r²SCAN is typically 20 to 30% too narrow, by our tests."], "values": {"conductivity_W_per_m_K": 3.8, "conductivity_by_axis_W_per_m_K": {"a": 3.4, "b": 3.5, "c": 4.5}, "principal_conductivities_W_per_m_K": [3.3, 3.5, 4.5], "isotopically_pure_conductivity_W_per_m_K": 3.8, "conductivity_in_100_nm_grains_W_per_m_K": 3.5, "conductivity_by_axis_within_one_100_nm_grain_W_per_m_K": {"a": 3.2, "b": 3.2, "c": 4.2}, "frequency_below_which_heat_is_carried_in_100_nm_grains_cm-1": {"50%": 277, "90%": 556}, "percent_of_heat_by_the_lowest_three_branches_in_100_nm_grains": 9, "lattice_thermal_diffusivity_mm2_per_s": 1.9, "isochoric_heat_capacity_MJ_per_m3_K": 1.98, "heat_carriers": {"median_free_path_nm": 5.1, "median_speed_km_per_s": 2.3, "median_lifetime_ps": 2.4, "percent_of_heat_capacity_that_carries_half_the_heat": 8.2}, "frequency_below_which_heat_is_carried_cm-1": {"50%": 266, "90%": 550}, "percent_of_heat_by_frequency_cm-1": {"0 to 100": 16, "100 to 200": 25, "200 to 300": 16, "300 to 400": 18, "400 to 500": 13, "500 to 600": 6, "600 to 700": 4, "over 700": 2}, "percent_of_heat_by_branch": {"1": 1, "2": 2, "3": 9, "4": 3, "5": 0, "6": 1, "7 to 108": 84}, "modes_that_carry_the_most_heat": [{"branch": 3, "at": "q = (0, 1/5, 0)", "equivalent_wavevectors": 2, "frequency_cm-1": 55, "speed_km_per_s": 4.1, "lifetime_ps": 14, "percent_of_heat": 2.3}, {"branch": 9, "at": "q = (1/5, 1/5, 0)", "equivalent_wavevectors": 4, "frequency_cm-1": 154, "speed_km_per_s": 6.5, "lifetime_ps": 2.7, "percent_of_heat": 1.8}, {"branch": 2, "at": "q = (0, 0, 1/5)", "equivalent_wavevectors": 2, "frequency_cm-1": 40, "speed_km_per_s": 4.7, "lifetime_ps": 12, "percent_of_heat": 1.7}, {"branch": 3, "at": "q = (1/5, 1/5, 0)", "equivalent_wavevectors": 4, "frequency_cm-1": 65, "speed_km_per_s": 3.1, "lifetime_ps": 10, "percent_of_heat": 1.6}, {"branch": 9, "at": "q = (1/5, 0, −1/5)", "equivalent_wavevectors": 2, "frequency_cm-1": 125, "speed_km_per_s": 6.4, "lifetime_ps": 3.3, "percent_of_heat": 1.2}, {"branch": 3, "at": "q = (0, 1/5, 1/5)", "equivalent_wavevectors": 4, "frequency_cm-1": 63, "speed_km_per_s": 3.0, "lifetime_ps": 8.1, "percent_of_heat": 1.2}, {"branch": 9, "at": "q = (0, 1/5, 1/5)", "equivalent_wavevectors": 4, "frequency_cm-1": 139, "speed_km_per_s": 5.9, "lifetime_ps": 1.7, "percent_of_heat": 0.9}, {"branch": 11, "at": "q = (1/5, 0, −2/5)", "equivalent_wavevectors": 2, "frequency_cm-1": 169, "speed_km_per_s": 8.1, "lifetime_ps": 2.2, "percent_of_heat": 0.9}], "heat_capacity_weighted_anharmonic_linewidth_percent_of_frequency": 2.2, "cubic_forces_at_classical_thermal_displacements_percent_of_harmonic": 11, "four_phonon_percent_of_heat_carrying_phonons_scattering": 8, "tunnelling_percent_of_conductivity": 16}, "structure": {"cell": {"a": 6.835, "b": 6.729, "c": 9.61, "beta": 106.11}, "sites": [["Sr", "2a", 0.005, 0.0507, 0.0054], ["Si", "2a", 0.1015, 0.3761, 0.3556], ["Si", "2a", 0.2852, 0.3654, 0.6721], ["Si", "2a", 0.4121, 0.0258, 0.3372], ["Si", "2a", 0.467, 0.3708, 0.9773], ["Si", "2a", 0.5972, 0.0267, 0.649], ["Si", "2a", 0.6548, 0.3805, 0.2811], ["Si", "2a", 0.8419, 0.395, 0.5913], ["N", "2a", 0.0635, 0.3821, 0.532], ["N", "2a", 0.2037, 0.156, 0.3335], ["N", "2a", 0.2471, 0.416, 0.8405], ["N", "2a", 0.3827, 0.1317, 0.6879], ["N", "2a", 0.4524, 0.4619, 0.1411], ["N", "2a", 0.5043, 0.1175, 0.9931], ["N", "2a", 0.6319, 0.1298, 0.3006], ["N", "2a", 0.6644, 0.4986, 0.4406], ["N", "2a", 0.7952, 0.1659, 0.6437], ["N", "2a", 0.872, 0.422, 0.2263]], "relaxed_in": "r²SCAN", "starting_structure": "a calculated one from the Materials Project"}, "ground_state": {"method": "r²SCAN", "program": "dft", "energy_above_hull_meV_per_atom": 16, "magnetic_order": "none"}, "notes_on_the_results": {"notes": ["The direction of the lowest principal value lies 2° from the normal to b and c.", "The conductivity would be 9% higher without four-phonon scattering, and unchanged in the relaxation-time approximation.", "Our own correction for the longest sound waves, which phono3py's mesh samples poorly, gives 6% of the conductivity.", "The grains' walls are taken to scatter every phonon. The conductivity in grains includes 0.62 W/(m K) of tunnelling, which was calculated again with the walls' scattering added to the modes' widths. The values by axis within one grain include tunnelling.", "Tunnelling isn't calculated again for the mean values without four-phonon scattering and with one isotope of each element, but is held at 0.61 W/(m K).", "By the fitted force constants, the lowest optical mode at Γ is 43 cm⁻¹, with 98% of its kinetic energy on Sr; and the lowest mode of the waves that double the cell, at q = (0, 1/2, 0), is 36 cm⁻¹, with 93% of its kinetic energy on Sr. Under 40 cm⁻¹ the fit can be off by tens of cm⁻¹, and can hide a weak instability. A mode can be low because its atoms are heavy, so these shares needn't show which atom is held most loosely.", "A separate calculation of its harmonic spectrum, by frozen waves, found no imaginary mode at its own wavevectors."]}, "run_times": {"this_property": ["Drawing of randomly displaced supercells: 9 s on 4 vCPUs (AMD EPYC).", "r²SCAN single point, 146 runs: from 6 s (108 atoms, 2 k-points) to 43 s (180 atoms, 4 k-points) on 16 vCPUs, summing to 39 min.", "r²SCAN DFPT permittivity and Born charges with their ground state (36 atoms, 24 k-points, further k-points of its own for the field's response): 27 s on 16 vCPUs (AMD EPYC).", "phono3py and FourPhonon, phonon Boltzmann transport with three-phonon scattering and randomly sampled four-phonon processes, after a fit of force constants to given forces (36 atoms, 125 three-phonon q-points): 26 min on 32 vCPUs (AMD EPYC).", "Together these used 24 vCPU-hours."]}}